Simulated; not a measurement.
{"formula": "Cs2MgGe3Se8", "space_group": "P2_12_12_1", "property": "relaxed structure and ground state", "method": {"name": "r²SCAN0", "program": "dft", "in_general": "The crystal is relaxed with density functional theory in a plane-wave PAW code, using r²SCAN0, a hybrid of r²SCAN with a quarter of exact exchange, with spin. DFT starts from a learned potential's guess (PET-MAD or PET-OMat) where that lies near the starting structure, and from the starting structure too where the guess goes far. A few collinear magnetic orders are tried wherever a moment survives, and the relaxation keeps the starting symmetry unless such an order lowers it. All this is at 0 K, for perfectly ordered crystals, without zero-point energy, spin–orbit coupling, a Hubbard U or long-range dispersion forces. Here r²SCAN relaxes each crystal first and searches its magnetic orders. r²SCAN0 then relaxes it again on a coarser k-mesh, and its energy is corrected to the usual mesh by the change that r²SCAN shows between the two. In HSE06, where we tested it, that leaves an error of about 2 meV per atom in an insulator, and up to 20 in a metal. Where both functionals give a crystal no moments and a gap of over 0.15 eV, and r²SCAN shows that the coarser mesh displaces its structure, that is corrected in the same way.", "caveats": ["Here k is in the reciprocal axes of the conventional cell. r²SCAN0 is meant for wide gaps. In our tests, those that it put under 5 eV were 0.8 eV too wide on average."]}, "values": {"volume_Å3_per_atom": 32.59, "density_g_per_cm3": 4.15, "formation_energy_eV_per_atom": -0.907, "band_gap_eV": 3.55, "least_direct_gap_eV": 3.55, "magnetic_order": "none"}, "structure": {"cell": {"a": 7.722, "b": 13.253, "c": 17.834}, "sites": [["Cs", "4a", 0.2248, 0.1993, 0.3492], ["Cs", "4a", 0.2442, 0.1289, 0.9442], ["Mg", "4a", 0.0179, -0.0017, 0.6511], ["Ge", "4a", 0.0182, 0.5278, 0.3468], ["Ge", "4a", 0.2321, 0.5495, 0.679], ["Ge", "4a", 0.2412, 0.5521, 0.0183], ["Se", "4a", 0.0023, 0.4124, 0.4509], ["Se", "4a", 0, 0.9195, 0.2613], ["Se", "4a", 0.0058, 0.1178, 0.7642], ["Se", "4a", 0.0118, 0.1107, 0.5328], ["Se", "4a", 0.2139, 0.3778, 0.6395], ["Se", "4a", 0.2275, 0.1271, 0.1508], ["Se", "4a", 0.2358, 0.38, 0.0563], ["Se", "4a", 0.2367, 0.3744, 0.8455]], "relaxed_in": "r²SCAN0", "starting_structure": "a measured one from the Crystallography Open Database", "before_relaxation": {"space_group": "P2_12_12_1", "cell": {"a": 7.663, "b": 12.724, "c": 17.772}, "sites": [["Cs", "4a", 0.2306, 0.1874, 0.3483], ["Cs", "4a", 0.2442, 0.1261, 0.9462], ["Mg", "4a", 0.0193, 0.001, 0.6524], ["Ge", "4a", 0.0168, 0.5255, 0.3467], ["Ge", "4a", 0.235, 0.5501, 0.6776], ["Ge", "4a", 0.2399, 0.56, 0.017], ["Se", "4a", 0, 0.4027, 0.4497], ["Se", "4a", 0.0038, 0.9127, 0.2622], ["Se", "4a", 0.0089, 0.1212, 0.7677], ["Se", "4a", 0.0154, 0.1207, 0.5353], ["Se", "4a", 0.221, 0.3694, 0.6402], ["Se", "4a", 0.2285, 0.1313, 0.1501], ["Se", "4a", 0.2341, 0.3796, 0.053], ["Se", "4a", 0.2365, 0.3719, 0.8435]]}}, "measured": ["Measured at an unlisted temperature: a = 7.663 Å, b = 12.724 Å and c = 17.772 Å (Morris et al., Chemistry of Materials, 2013; COD 4001805). The relaxed volume is 5.3% larger. In the measured cell, the relaxed fractional coordinates put every atom within 0.16 Å of its measured place. One Cs atom's nearest Cs in the measured crystal lies at 4.36 Å, and in the relaxed one those two lie 4.67 Å apart. Either the calculation or the measurement may be at fault, since published coordinates are often much less sure than the cell."], "notes_on_the_results": {"notes": ["Relaxed Cs₂MgGe₃Se₈: space group P2_12_12_1, 56 atoms in the primitive cell, 32.59 Å³ per atom, 4.15 g/cm³", "Neighbours: Cs1 has 10 Se at 3.67 to 4.41 Å [1 more Se at 4.93 Å]. Cs2 has 9 Se at 3.69 to 4.01 Å. Mg has 4 Se (1 at 2.56, 2 at 2.57 and 1 at 2.58 Å) [MgSe₄ tetrahedron, angles 100 to 115°]. Ge1, Ge2 and Ge3 have 4 Se at 2.29 to 2.41 Å [GeSe₄ tetrahedron, angles 96 to 117°]. Se1 has 2 Ge at 2.36 and 2.41 Å (103° apart) and 3 Cs (1 at 3.77, 1 at 3.92 and 1 at 4.41 Å). Se2 and Se7 have 2 Ge at 2.36 to 2.41 Å (83 to 102° apart) and 3 Cs at 3.80 to 4.38 Å. Se3 and Se6 have 1 Ge at 2.29 to 2.31 Å, 1 Mg at 2.57 Å and 2 Cs at 3.67 to 3.83 Å. Se4 has 1 Ge at 2.29 Å, 1 Mg at 2.58 Å and 3 Cs (1 at 3.85, 1 at 3.96 and 1 at 4.01 Å). Se5 has 2 Ge at 2.38 and 2.39 Å (84° apart) and 2 Cs at 3.92 and 4.08 Å. Se8 has 1 Ge at 2.29 Å, 1 Mg at 2.56 Å and 1 Cs at 3.70 Å. The shortest Ge–Ge distance is 3.17 Å and Mg–Ge 3.66 Å.", "Formation energy: −0.907 eV per atom, from bcc Cs (space group Im-3m), hcp Mg (space group P6_3/mmc), Ge (space group Fd-3m) and trigonal Se (space group P3_121).", "Magnetism: no moments.", "r²SCAN had relaxed the crystal to 32.74 Å³ per atom.", "Band gap (r²SCAN0): 3.55 eV, direct, at a point near k = (0, 0.22, 0). The valence bands are as high at Γ, to within 0.01 eV. On this structure r²SCAN's gap is 2.05 eV, and direct. Here k is in the reciprocal axes of the conventional cell. r²SCAN0 is meant for wide gaps. In our tests, those that it put under 5 eV were 0.8 eV too wide on average."]}, "run_times": {"this_calculation": ["The learned potential PET-MAD, first guess at the structure, which DFT may not use (56 atoms): 18 s on 4 vCPUs (AMD EPYC).", "r²SCAN single point, 4 runs (56 atoms): from 46 s (6 k-points, spin-polarised) to 3.0 min (45 k-points) on 16 vCPUs (AMD EPYC), summing to 6.1 min.", "r²SCAN single point, 2 runs (56 atoms, 2 k-points): 29 to 30 s each on 4 vCPUs (AMD EPYC).", "r²SCAN relaxation, 3 runs (56 atoms, 6 steps): from 22 s (2 k-points) to 2.4 min (45 k-points) on 16 vCPUs (AMD EPYC), summing to 3.6 min.", "r²SCAN0 relaxation (56 atoms, 2 k-points, 6 steps): 2.1 min on 32 vCPUs (AMD EPYC).", "r²SCAN0 single point (56 atoms, 2 k-points): 69 s on 32 vCPUs (Intel Xeon).", "r²SCAN single point with band energies, 2 runs (56 atoms, 6 k-points): 62 s (bands at 13 k-points) and 97 s (bands at 28 k-points) on 16 vCPUs (AMD EPYC).", "r²SCAN0 single point with band energies (56 atoms, 4 k-points, bands at 2 k-points): 4.0 min on 32 vCPUs (AMD EPYC).", "Together these used 7.3 vCPU-hours."]}}